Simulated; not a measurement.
{"formula": "Ba4TeSe2S", "space_group": "Imma", "property": "refractive index and optical absorption", "method": {"name": "r²SCAN+rVV10 by independent particles, moved to HSE06's gap, without excitons, local fields, phonons or spin–orbit coupling", "program": "dft", "known_error": "In our tests on 54 crystals with direct gaps over 1.2 eV, it missed the refractive index measured below the gap by 3% on average, while Abbe numbers were about a quarter too high, and absorption near the edge was often only half the measured."}, "notes": ["If p, d or f levels of Te form a band edge, spin–orbit coupling mixes them, which can brighten a weak or forbidden transition, though not one that parity forbids, and can shrink the spread between polarisations.", "The onsets share the error of HSE06's gap. In our tests on 150 semiconductors to which it gave 1 to 4 eV, HSE06 missed the measured gap by 0.3 eV on average, and was up to about 1 eV too narrow in ionic ones.", "The remaining notes are on the crystal's structure and ground state.", "The gap in r²SCAN+rVV10 is typically 20 to 30% too narrow, by our tests.", "With spin–orbit coupling a gap in r²SCAN+rVV10 is usually too narrow, so it needn't be nearer the real one than the gap without."], "caution": "Some of these results are doubtful; see the notes after them.", "values": {"refractive_index_at_long_wavelengths": 2.22, "electronic_permittivity": 4.92, "refractive_index_at_589_nm": 2.37, "refractive_index_at_589_nm_by_polarisation": {"along a": 2.37, "along b": 2.37, "along c": 2.36}, "birefringence_at_long_wavelengths": 0.003, "birefringence_at_589_nm": 0.009, "abbe_number": null, "onset_of_direct_absorption_at_1_per_μm_eV": 2.86, "onset_above_band_gap_eV": 0.29, "onset_of_direct_absorption_at_10_per_μm_eV": 3.1, "direct_absorption_at_589_nm_per_μm": 0, "efficiency_of_an_ideal_solar_cell_0.5_μm_thick_by_direct_absorption_percent": 7.0}, "structure": {"cell": {"a": 9.42, "b": 9.427, "c": 13.33}, "sites": [["Ba", "8h", 0, 0.01, 0.747], ["Ba", "8i", 0.2448, 0.25, 0.5047], ["Te", "4c", 0.25, 0.25, 0.25], ["Se", "4a", 0, 0, 0], ["Se", "4d", 0.25, 0.25, 0.75], ["S", "4b", 0, 0, 0.5]], "relaxed_in": "r²SCAN+rVV10", "starting_structure": "a calculated one from the Alexandria database"}, "ground_state": {"method": "r²SCAN+rVV10", "program": "dft", "energy_above_hull_meV_per_atom": 32, "magnetic_order": "none"}, "notes_on_the_results": {"notes": ["Every transition is moved up by 0.46 eV, which makes the least direct gap 2.57 eV, as in HSE06. That is also its band gap.", "The transition across r²SCAN+rVV10's least direct gap, at Γ, is weak: its Kane energy 2|p|²/m is 0.29 eV, as a mean over polarisations (0.85 along a, 0.02 along b and 0.00 along c). That is summed over the 3 transitions within about 0.03 eV of the lowest. The first transition at that point whose mean Kane energy is 1 eV or more lies 0.31 eV higher.", "Some polarisation reaches 1 per μm at 2.76 eV, and at 2.89 eV all of them do, a spread of 0.12 eV. By axis, it is first reached at 2.76 eV along a, 2.87 eV along b and 2.89 eV along c.", "Up to 10 eV, the mean ε₂, smoothed, has a peak of 7.6 at 6.5 eV.", "The mean index rises by 0.1600 from 656 to 486 nm, for an Abbe number of 8.6, which doesn't count, since the crystal absorbs at or near those wavelengths.", "Sunlight (AM1.5G) offers 5.4 mA/cm² above the band gap of 2.57 eV, of which a film 500 nm thick on a mirror, with no reflection at its front, absorbs 3.4. With only the radiative loss of a perfect absorber with that gap, a film's efficiency would be 7.0%.", "Spin–orbit coupling, which is left out, narrows the least direct gap by 0.20 eV, and may move the onsets by as much."]}, "run_times": {"this_property": ["HSE06 single point with band energies (16 atoms, 16 k-points, bands at 3 k-points): 48 s on 16 vCPUs (AMD EPYC).", "r²SCAN+rVV10 single point with independent-particle optics, 2 runs (16 atoms, 3×3×3 k-mesh): 62 s (1 k-point for the optics, 74 empty bands) and 17 min (140 empty bands) on 4 vCPUs (AMD EPYC).", "Together these used 87 vCPU-minutes."]}}